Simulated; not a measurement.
{"formula": "RbC4O3SF9", "space_group": "P2_1/c", "property": "orbital make-up of the electronic states", "method": {"name": "r²SCAN+rVV10, with Löwdin's projections of the states", "program": "our DFT code", "known_error": "In our tests on 61 crystals, our DFT code and VASP agreed within 0.05 eV on a centre and 1 point on a share nine times in ten, but another choice of orbitals often changes a share by 10 to 60% of itself, and typically moves a centre by 0.1 eV, or by 0.3 for an early metal's d and 0.7 for a metal's p."}, "notes": ["Our DFT code projects the states on free atoms' orbitals, made orthogonal by Löwdin's method, and our own script averages over energy, so counts and shares are approximate.", "A shell's centre is the mean energy of the middle 80% of its filled states, over all its element's atoms, and its marks are the means around their 10% and 90% points. Its count includes its share of the bonds, so a formally empty shell has one too.", "Energies are from the valence-band top, and states are counted down to −12 eV, or −17 for Rb 4p. A shell may have gaps between its marks, so its centre is a mean and needn't be a level. Weight in a distant band can pull a mark far out, and the centre too.", "The shares of the highest filled and the lowest empty state are means over any states that are degenerate with them. Those within 0.3 eV can differ, since a flatter band nearby can outweigh that state.", "The rest of the states lies in shells that aren't named, such as most elements' outer s, or in no orbital, as between the atoms. Most metals' empty p shells aren't projected on, so their neighbours' counts and shares take in part of that weight.", "These states are calculated without spin–orbit coupling, which would split Rb 4p.", "The remaining notes are on the crystal's structure and ground state.", "The gap of a halide in r²SCAN+rVV10 is typically 25 to 35% too narrow, by our tests."], "caution": "Some of these results are doubtful; see the notes after them.", "structure": {"cell": {"a": 4.917, "b": 5.778, "c": 32.759, "beta": 94.52}, "sites": [["Rb", "4e", 0.0822, 0.4619, 0.2122], ["C", "4e", 0.302, 0.2111, 0.5398], ["C", "4e", 0.296, 0.0752, 0.0685], ["C", "4e", 0.3901, 0.1287, 0.114], ["C", "4e", 0.4687, 0.5894, 0.6399], ["O", "4e", 0.1848, 0.5388, 0.7042], ["O", "4e", 0.3852, 0.248, 0.7878], ["O", "4e", 0.3871, 0.6746, 0.2965], ["S", "4e", 0.4714, 0.5435, 0.6961], ["F", "4e", 0.0387, 0.5043, 0.5666], ["F", "4e", 0.178, 0.0315, 0.5559], ["F", "4e", 0.1714, 0.2365, 0.0039], ["F", "4e", 0.1823, 0.2388, 0.1306], ["F", "4e", 0.2887, 0.7614, 0.6298], ["F", "4e", 0.282, 0.1601, 0.8688], ["F", "4e", 0.3938, 0.7278, 0.8847], ["F", "4e", 0.4417, 0.6534, 0.9662], ["F", "4e", 0.4591, 0.5877, 0.5541]], "relaxed_in": "r²SCAN+rVV10", "starting_structure": "a measured one from the Crystallography Open Database"}, "values": {"filled_shells": {"Rb 4p": {"electrons_per_atom": 6.0, "centre_eV": -8.04, "lower_mark_eV": -8.4, "upper_mark_eV": -7.2}, "C 2p": {"electrons_per_atom": 1.7, "centre_eV": -7.65, "lower_mark_eV": -10.3, "upper_mark_eV": -1.9}, "O 2p": {"electrons_per_atom": 4.9, "centre_eV": -2.5, "lower_mark_eV": -6.1, "upper_mark_eV": -0.4}, "S 3p": {"electrons_per_atom": 1.6, "centre_eV": -6.16, "lower_mark_eV": -10.7, "upper_mark_eV": -3.9}, "F 2p": {"electrons_per_atom": 5.2, "centre_eV": -5.46, "lower_mark_eV": -9.2, "upper_mark_eV": -3.4}}, "shares_within_0.3_eV_of_the_valence_band_top_percent": {"O 2p": 98, "the rest": 1}, "shares_within_0.3_eV_of_the_conduction_band_bottom_percent": {"C 2p": 53, "F 2p": 17, "O 2p": 5, "S 3p": 5, "the rest": 20}, "shares_of_the_highest_filled_state_percent": {"O 2p": 99, "the rest": 1}, "shares_of_the_lowest_empty_state_percent": {"C 2p": 54, "F 2p": 16, "O 2p": 5, "S 3p": 4, "the rest": 21}}, "ground_state": {"method": "r²SCAN+rVV10", "program": "our DFT code", "energy_above_hull_meV_per_atom": 146, "magnetic_order": "none"}, "notes_on_the_results": {"notes": ["What a shell has below the lowest energy that is counted, as in the 2s bands of N, O and F, is left out, so its count can be short. That limit may run through a band here, so the marks and centres of C 2p and S 3p may depend on it.", "The highest energy at which Rb 4p holds most of the states is −7.98 eV, with no empty range between that and the next filled states.", "The remaining notes are on the crystal's structure and ground state.", "Its volume ends 5% smaller than in the measured structure from which it began. The calculation leaves out thermal and zero-point expansion."]}, "run_times": {"this_property": ["Our DFT code, r²SCAN+rVV10 single point with density of states (72 atoms, 75 k-points, 360-point k-mesh for the density of states): 18 min on 16 vCPUs (Intel Xeon)."]}}